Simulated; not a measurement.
{"formula": "NaFeN", "space_group": "P2_1/c", "property": "altermagnetism and spin splitting", "method": {"name": "r²SCAN", "program": "dft", "known_error": "Its classing of a given order agreed with a second analysis for all 137 antiferromagnets in our tests, so it is as sure as the calculated order and structure."}, "notes": ["In the calculated order, spins are opposed in all of the Fe–Fe pairs at 2.42 Å and in none at 3.02 Å. The real crystal's pattern can be another.", "The remaining notes are on the crystal's structure and ground state.", "r²SCAN can choose the wrong magnetic order, or give one to a crystal that really has none."], "caution": "The crystal's structure or ground state is in some doubt; see the notes after the results.", "structure": {"cell": {"a": 6.025, "b": 5.274, "c": 6.456, "beta": 124.51}, "sites": [["Na", "4e", 0.1451, 0.0801, 0.2724], ["Fe", "4e", 0.4232, 0.6108, 0.3063], ["N", "4e", 0.3387, 0.6779, 0.5388]], "relaxed_in": "r²SCAN", "starting_structure": "a calculated one from the Alexandria database"}, "values": {"is_altermagnet": false, "largest_spin_moment_within_a_sphere_μB": 2.67, "best_other_order_less_best_altermagnet_meV_per_magnetic_atom": -297}, "ground_state": {"method": "r²SCAN", "program": "dft", "energy_above_hull_meV_per_atom": 0, "magnetic_order": "antiferromagnetic"}, "notes_on_the_results": {"notes": ["It isn't an altermagnet, since an inversion takes one spin's atoms to the other's, which makes the two spins' bands the same at every k-point. Of the orders that were searched, the best altermagnet lies 297 meV per Fe higher. That compares the best order of each sort on the structure and k-points of the search's rougher runs, and so leaves out what each gains by relaxing.", "The remaining notes are on the crystal's structure and ground state.", "The crystal's relaxation moved far from the starting structure.", "Without a U, the gap in r²SCAN of a compound with moments on an open d shell can be several times too narrow."]}}